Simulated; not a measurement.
{"formula": "Rb2CeBr6", "space_group": "P2_1/c", "property": "refractive index and optical absorption", "method": {"name": "r²SCAN+rVV10 by independent particles, moved to HSE06's gap, without excitons, local fields, phonons or spin–orbit coupling", "program": "dft", "known_error": "In our tests on 54 crystals with direct gaps over 1.2 eV, it missed the refractive index measured below the gap by 3% on average, while Abbe numbers were about a quarter too high, and absorption near the edge was often only half the measured."}, "notes": ["r²SCAN+rVV10 misplaces the f levels of Ce, so the transitions from or to them are unreliable.", "The onsets share the error of HSE06's gap. In our three tests on gaps that end in an empty f level, HSE06 without spin–orbit coupling lay 0 to 1.1 eV above the measured optical gap.", "Coordinates of k are in the reciprocal axes of the conventional cell.", "The remaining notes are on the crystal's structure and ground state.", "r²SCAN leaves the 4f electron of trivalent Ce at the Fermi level, which can make an insulator a metal. A partly filled 4f shell has several states in r²SCAN, and a calculation can end in one that is up to 0.1 eV per atom above the lowest.", "The gap of a halide in r²SCAN+rVV10 is typically 25 to 35% too narrow, by our tests."], "caution": "Some of these results are doubtful; see the notes after them.", "values": {"refractive_index_at_long_wavelengths": 1.87, "electronic_permittivity": 3.52, "refractive_index_at_589_nm": 1.98, "birefringence_at_long_wavelengths": 0.006, "birefringence_at_589_nm": 0.007, "abbe_number": null, "onset_of_direct_absorption_at_1_per_μm_eV": 2.91, "onset_above_band_gap_eV": 0.21, "onset_of_direct_absorption_at_10_per_μm_eV": 2.99, "direct_absorption_at_589_nm_per_μm": 0, "efficiency_of_an_ideal_solar_cell_0.5_μm_thick_by_direct_absorption_percent": 5.4}, "structure": {"cell": {"a": 7.612, "b": 7.716, "c": 13.246, "beta": 124.51}, "sites": [["Rb", "4e", 0.2645, 0.0449, 0.7515], ["Ce", "2a", 0, 0, 0], ["Br", "4e", 0.198, 0.0008, 0.2518], ["Br", "4e", 0.2353, 0.7088, 0.0242], ["Br", "4e", 0.3204, 0.2122, 0.0289]], "relaxed_in": "r²SCAN+rVV10", "starting_structure": "a calculated one from the Alexandria database"}, "ground_state": {"method": "r²SCAN+rVV10", "program": "dft", "energy_above_hull_meV_per_atom": 0, "magnetic_order": "none"}, "notes_on_the_results": {"notes": ["Every transition is moved up by 1.19 eV, which makes the least direct gap 2.73 eV, as in HSE06. The band gap in HSE06 is 2.70 eV, and without phonons nothing is absorbed between the two.", "The transition across r²SCAN+rVV10's least direct gap, at a point near k = (0.31, 0.29, −0.3), is forbidden or nearly so: its Kane energy 2|p|²/m is under 0.01 eV. No transition at that point up to 3.0 eV higher has a mean Kane energy of 1 eV.", "The polarisations' onsets lie close together: their spread, from where one reaches 1 per μm to where all do, is 0.01 eV.", "Up to 10 eV, the mean ε₂, smoothed by 0.1 eV, has peaks of 2.3 at 3.3 eV, 1.9 at 4.7 eV, 3.5 at 6.8 eV and 5.5 at 9.4 eV.", "The mean index rises by 0.1245 from 656 to 486 nm, for an Abbe number of 7.9, which doesn't count, since the crystal absorbs at or near those wavelengths.", "Sunlight (AM1.5G) offers 4.0 mA/cm² above the band gap of 2.70 eV, of which a film 500 nm thick on a mirror, with no reflection at its front, absorbs 2.5. With only the radiative loss of a perfect absorber with that gap, a film's efficiency would be 5.4%.", "Spin–orbit coupling, which is left out, narrows the least direct gap by 0.23 eV, and may move the onsets by as much.", "The remaining notes are on the crystal's structure and ground state.", "Its Ce comes out tetravalent, with no moment, which is doubtful in a compound without N, O, F or Cl: in our tests Ce was trivalent in all 30 such compounds that had a gap and a measured structure, though most of their formulas ask for that. So the real crystal, if it exists, may have moments on Ce, and then a narrower gap or none, whatever the method's usual error."]}, "run_times": {"this_property": ["HSE06 single point with band energies (18 atoms, 18 k-points, bands at 7 k-points): 3.9 min on 32 vCPUs (Intel Xeon).", "r²SCAN+rVV10 single point with independent-particle optics (18 atoms, 36 k-points, 205 bands, k·p interpolation between the k-points): 44 s on 16 vCPUs (Intel Xeon).", "r²SCAN+rVV10 single point with independent-particle optics (18 atoms, 36 k-points, 1 k-point for the optics, 61 empty bands): 41 s on 16 vCPUs (Intel Xeon).", "Together these used 2.4 vCPU-hours."]}}